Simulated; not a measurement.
{"formula": "GaNbO4", "space_group": "Pnc2", "property": "Bader charges", "method": {"name": "r²SCAN, with Bader's analysis of the density", "program": "our DFT code", "known_error": "In our tests on over 100 crystals, our DFT code's and VASP's mean charges of an element differed by 0.01 e in the median, and by about 0.3 e at most, in perchlorates, where our DFT code's match a calculation with all the electrons."}, "notes": ["A Bader charge is not an oxidation state: in a salt it's usually smaller, and in an alloy it also counts how the atoms share the space.", "Our own script averages the atoms' charges, and gives any maximum of the density on a bond between two like atoms of a non-metal or metalloid to those atoms.", "The remaining notes are on the crystal's structure and ground state.", "In a wide-gap oxide of Ti, V, Nb, Ta, Mo or W, the gap in r²SCAN is typically 0 to 15% below the measured edge of absorption, by our tests."], "values": {"mean_charges_e": {"Ga": 2.05, "Nb": 2.88, "O": -1.23}, "mean_basin_volumes_Å3": {"Ga": 7.1, "Nb": 9.0, "O": 11.9}}, "structure": {"cell": {"a": 4.913, "b": 4.657, "c": 5.58}, "sites": [["Ga", "2a", 0, 0, 0], ["Nb", "2b", 0.5, 0, 0.3658], ["O", "4c", 0.1809, 0.2295, 0.2783], ["O", "4c", 0.3248, 0.7241, 0.5569]], "relaxed_in": "r²SCAN", "starting_structure": "a calculated one from the Alexandria database"}, "ground_state": {"method": "r²SCAN", "program": "our DFT code", "energy_above_hull_meV_per_atom": 22, "magnetic_order": "none"}, "notes_on_the_results": {"notes": ["The remaining notes are on the crystal's structure and ground state.", "The crystal lies 22 meV per atom above another structure of this formula, one from the Materials Project in space group C2/m."]}, "run_times": {"this_property": ["Our DFT code, r²SCAN single point with Bader charges (12 atoms, 300 k-points): 26 s on 4 vCPUs (AMD EPYC)."]}}